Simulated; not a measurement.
{"formula": "MnSiO3", "space_group": "P2_1/c", "property": "relaxed structure and ground state", "method": {"name": "LAK", "program": "VASP 6.6.1", "in_general": "The crystal is relaxed with density functional theory in VASP, a plane-wave PAW code, using LAK, a meta-GGA functional, with spin. DFT starts from a learned potential's guess (PET-MAD or PET-OMat) where that lies near the starting structure, and from the starting structure too where the guess goes far. A few collinear magnetic orders are tried wherever a moment survives, and the relaxation keeps the starting symmetry unless such an order lowers it. All this is at 0 K, for perfectly ordered crystals, without zero-point energy, spin–orbit coupling, a Hubbard U or long-range dispersion forces. VASP gives the energies, forces and stresses, and our own optimiser moves the atoms and the cell, with the stress corrected for the finite cutoff."}, "structure": {"cell": {"a": 9.589, "b": 9.324, "c": 5.365, "beta": 102.13}, "sites": [["Mn", "4e", 0.2499, 0.0059, 0.4895], ["Mn", "4e", 0.2492, 0.6453, 0.4907], ["Si", "4e", 0.0493, 0.1661, 0.7897], ["Si", "4e", 0.4535, 0.1646, 0.2357], ["O", "4e", 0.0999, 0.2214, 0.0869], ["O", "4e", 0.1239, 0.6601, 0.776], ["O", "4e", 0.1289, 0.0179, 0.7578], ["O", "4e", 0.3736, 0.6625, 0.2039], ["O", "4e", 0.3779, 0.0106, 0.2263], ["O", "4e", 0.3972, 0.2484, 0.4675]], "relaxed_in": "LAK", "starting_structure": "a measured one from the Crystallography Open Database", "before_relaxation": {"space_group": "P2_1/c", "cell": {"a": 9.627, "b": 9.179, "c": 5.298, "beta": 103.29}, "sites": [["Mn", "4e", 0.2465, 0.0181, 0.4757], ["Mn", "4e", 0.249, 0.6507, 0.4809], ["Si", "4e", 0.0498, 0.1646, 0.805], ["Si", "4e", 0.4569, 0.1615, 0.2431], ["O", "4e", 0.1017, 0.2106, 0.1166], ["O", "4e", 0.1226, 0.659, 0.768], ["O", "4e", 0.1294, 0.0185, 0.7544], ["O", "4e", 0.3709, 0.6587, 0.1921], ["O", "4e", 0.3794, 0.0058, 0.2156], ["O", "4e", 0.3976, 0.2367, 0.4846]]}}, "values": {"volume_Å3_per_atom": 11.72, "density_g_per_cm3": 3.71, "formation_energy_eV_per_atom": -2.66, "band_gap_eV": 2.82, "least_direct_gap_eV": 2.82, "magnetic_order": "antiferromagnetic", "net_spin_moment_μB_per_formula_unit": 0.0, "largest_atomic_spin_moment_μB": 4.23}, "measured": ["Measured at an unlisted temperature: a = 9.627 Å, b = 9.179 Å, c = 5.298 Å and β = 103.29° (Tokonami et al., Mineralogical Journal 9, 424, 1979; COD 1544671). That crystal was made under high pressure. The relaxed volume is 2.9% larger. In the measured cell, the relaxed fractional coordinates put every atom within 0.19 Å of its measured place."], "notes_on_the_results": {"notes": ["Relaxed MnSiO₃: space group P2_1/c, 40 atoms in the primitive cell, 11.72 Å³ per atom, 3.71 g/cm³", "Neighbours: Mn1 has 5 O (4 at 2.03 to 2.15 and 1 at 2.68 Å) [2 more O at 3.02 to 3.08 Å]. Mn2 has 6 O at 2.14 to 2.34 Å [MnO₆ octahedron, angles 79 to 99°]. Si1 and Si2 have 4 O at 1.60 to 1.66 Å [SiO₄ tetrahedron, angles 103 to 116°]. O1 has 2 Si at 1.65 and 1.66 Å (140° apart). O2 and O4 have 1 Si at 1.62 Å and 3 Mn at 2.14 to 2.34 Å. O3 and O5 have 1 Si at 1.60 to 1.61 Å and 2 Mn at 2.03 to 2.15 Å. O6 has 2 Si at 1.64 and 1.65 Å (143° apart) and 1 Mn at 2.68 Å. The shortest Mn–Si distance is 3.00 Å, Mn–Mn 3.02 Å and Si–Si 3.11 Å.", "DFT ends in this structure both from the starting structure and from a learned potential's guess.", "Formation energy: −2.660 eV per atom, from antiferromagnetic δ-Mn (space group Im-3m, not its usual form), Si (space group Fd-3m) and O₂ molecules.", "Magnetism: antiferromagnetic, with no net moment. Spins are opposed in all of the Mn1–Mn2 pairs at 3.03 Å and in none of the Mn2–Mn2 pairs at 3.32 Å. The moments within atomic spheres, whose radii are about 0.4 of each atom's shortest bond and so grow with it, are Mn1 ±4.07, Mn2 ±4.23 μB.", "This is the lowest state found from 30 collinear starts. On the structure relaxed from parallel spins, rougher runs with fewer k-points give the states these energies in meV per Mn, by the share of pairs that are opposed: this order (all of Mn1–Mn2 at 3.07 Å, none of Mn2–Mn2 at 3.29 Å, all of Mn1–Mn1 at 4.79 Å and all at 4.84 Å), −11.2; all of Mn1–Mn2 at 3.07 Å, none of Mn2–Mn2 at 3.29 Å, none of Mn1–Mn1 at 4.79 Å and none at 4.84 Å, −10.5; all of Mn1–Mn2 at 3.07 Å, half of Mn2–Mn2 at 3.29 Å, half of Mn1–Mn1 at 4.79 Å and half at 4.84 Å, −10.2; parallel, 0. With each relaxed and with the full k-points, this state lies 14.1 meV per Mn below parallel spins. The list leaves out further states, from −10.2 up.", "Band gap (LAK): 2.82 eV, direct, at Γ."]}, "run_times": {"this_calculation": ["The learned potential PET-OMat, first guess at the structure, which DFT may not use (40 atoms): 13 s on 4 vCPUs (Intel Xeon).", "VASP, LAK single point, 35 runs (spin-polarised): from 5.7 min (40 atoms, 12 k-points, light settings) to 34 min (40 atoms, 54 k-points) on 16 vCPUs, summing to 7.0 h.", "The learned potential PET-OMat, finite-difference Hessian to precondition DFT's relaxation, 4 runs (40 atoms): 14 to 17 s each on 4 vCPUs (AMD EPYC), summing to 62 s.", "VASP, LAK relaxation, 4 runs (40 atoms, 12 k-points, spin-polarised, 5 steps): 37 to 78 min each on 16 vCPUs, summing to 3.3 h.", "VASP, LAK single point with band energies (40 atoms, 54 k-points, bands at 85 k-points, spin-polarised): 44 min on 32 vCPUs (Intel Xeon).", "Together these used 188 vCPU-hours."]}}